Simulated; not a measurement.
{"formula": "SrCuCoF6", "space_group": "C2", "property": "phonon spectrum", "method": {"name": "harmonic phonons by finite displacements in r²SCAN+U", "program": "Our DFT code for the forces and phonopy 4.13 for the interpolation, with our own scripts for the force constants and sums", "known_error": "In our tests of r²SCAN, 11 of 136 crystals with a measured structure had an imaginary mode, and in 7 crystals whose lowest mode was at 20i to 73i cm⁻¹, VASP's lay within 9 cm⁻¹ of it."}, "notes": ["The force constants are from frozen waves at 6 distinct wavevectors, on a superlattice that is at least 10 Å across.", "The LO–TO splitting is from Born charges and ε∞ found by perturbation theory in our DFT code with PBEsol+U, on the crystal as relaxed in PBEsol+U, with a U of 3.32 eV on Co and 7 eV on Cu, so the longitudinal modes and the highest frequency are less sure than the rest.", "The optical frequencies at Γ are without the shift of the longitudinal modes.", "The zone's boundary is listed only where a wave doubles the cell.", "The dispersion's lines are in the reciprocal axes of the conventional cell, and run from Γ up to the wave that doubles the primitive cell. A point with * is interpolated, which is least sure for the lowest branches, and can make a real mode imaginary. At ζ = 0 the longitudinal modes have their shift for that direction.", "A negative frequency is an imaginary one.", "Wavevectors q are in the reciprocal axes of the conventional cell. After ≡ comes the shortest equivalent one.", "The remaining notes are on the crystal's structure and ground state.", "r²SCAN+U can choose the wrong magnetic order, or give one to a crystal that really has none."], "caution": "Some of these results are doubtful; see the notes after them.", "structure": {"cell": {"a": 5.507, "b": 8.934, "c": 5.215, "beta": 92.59}, "sites": [["Sr", "2a", 0, 0, 0], ["Cu", "2b", 0, 0.3243, 0.5], ["Co", "2b", 0, 0.6647, 0.5], ["F", "4c", 0.1437, 0.4845, 0.7025], ["F", "4c", 0.1693, 0.8066, 0.7412], ["F", "4c", 0.178, 0.1738, 0.6942]], "relaxed_in": "r²SCAN+U (U = 2.3 eV on Co)", "starting_structure": "a calculated one from the Alexandria database"}, "values": {"has_imaginary_modes": true, "most_imaginary_frequency_cm-1": -26, "most_imaginary_at": "q = (1, 0, 1/2) ≡ (0, 1, 1/2)", "highest_frequency_cm-1": 514, "optical_frequencies_at_gamma_cm-1": [87, 111, 122, 129, 135, 148, 176, 177, 198, 220, 225, 225, 250, 262, 264, 300, 312, 346, 376, 402, 427, 438, 450, 465], "highest_longitudinal_frequency_at_gamma_cm-1": 514, "frequencies_at_zone_boundary_cm-1": {"q = (1, 0, 1/2) ≡ (0, 1, 1/2)": [-26, 67, 89, 100, 111, 111, 127, 137, 143, 158, 188, 192, 194, 217, 234, 252, 265, 288, 301, 338, 374, 390, 423, 429, 437, 459, 466], "q = (1, 0, 0) ≡ (0, 1, 0)": [32, 66, 77, 92, 101, 123, 132, 147, 154, 176, 185, 191, 194, 210, 238, 241, 257, 267, 320, 320, 353, 402, 410, 427, 437, 467, 503], "q = (1/2, 1/2, 1/2)": [32, 57, 78, 94, 98, 123, 128, 143, 150, 163, 180, 194, 218, 230, 234, 254, 259, 272, 320, 336, 346, 392, 413, 427, 450, 453, 472], "q = (1/2, 1/2, 0)": [47, 56, 96, 98, 108, 117, 126, 146, 153, 167, 183, 191, 195, 222, 241, 245, 261, 285, 304, 334, 354, 391, 412, 441, 449, 461, 473], "q = (0, 0, 1/2)": [75, 77, 89, 94, 101, 107, 117, 146, 159, 174, 184, 204, 214, 215, 218, 255, 258, 273, 301, 314, 356, 381, 420, 427, 447, 470, 494]}, "dispersion_cm-1": {"(ζ, 0, 0)": {"ζ = 0": [0, 0, 0, 89, 112, 122, 129, 138, 154, 176, 182, 217, 220, 225, 226, 250, 263, 284, 300, 317, 366, 376, 423, 427, 450, 465, 482], "ζ = 1/2*": [47, 62, 64, 100, 108, 118, 126, 144, 154, 175, 180, 197, 201, 217, 242, 249, 262, 280, 301, 332, 362, 390, 412, 431, 454, 464, 473], "ζ = 1": [32, 66, 77, 92, 101, 123, 132, 147, 154, 176, 185, 191, 194, 210, 238, 241, 257, 267, 320, 320, 353, 402, 410, 427, 437, 467, 503]}, "(0, ζ, 0)": {"ζ = 0": [0, 0, 0, 87, 111, 126, 135, 148, 153, 177, 182, 198, 221, 225, 226, 251, 262, 264, 303, 312, 346, 402, 409, 438, 441, 462, 514], "ζ = 1/2*": [25, 51, 90, 90, 103, 115, 128, 135, 144, 184, 190, 194, 211, 211, 232, 249, 257, 269, 309, 315, 350, 402, 413, 434, 437, 463, 509], "ζ = 1": [32, 66, 77, 92, 101, 123, 132, 147, 154, 176, 185, 191, 194, 210, 238, 241, 257, 267, 320, 320, 353, 402, 410, 427, 437, 467, 503]}, "(0, 0, ζ)": {"ζ = 0": [0, 0, 0, 107, 119, 122, 129, 136, 148, 176, 179, 204, 220, 225, 231, 250, 262, 275, 300, 313, 355, 376, 424, 427, 450, 465, 497], "ζ = 1/4*": [45, 46, 64, 101, 115, 121, 126, 137, 148, 174, 181, 206, 218, 221, 225, 255, 259, 274, 301, 313, 355, 378, 422, 427, 449, 467, 496], "ζ = 1/2": [75, 77, 89, 94, 101, 107, 117, 146, 159, 174, 184, 204, 214, 215, 218, 255, 258, 273, 301, 314, 356, 381, 420, 427, 447, 470, 494]}}, "density_of_states": {"bin_width_cm-1": 40, "percent_of_modes": [1, 9, 12, 11, 11, 11, 11, 5, 6, 4, 8, 9, 2], "percent_imaginary": "<0.1"}, "mean_frequency_cm-1": null, "zero_point_energy_meV_per_atom": null, "vibrational_entropy_J_per_K_mol_atoms": null, "isochoric_heat_capacity_J_per_K_mol_atoms": null}, "ground_state": {"method": "r²SCAN+U", "program": "our DFT code", "energy_above_hull_meV_per_atom": 47, "magnetic_order": "antiferromagnetic"}, "notes_on_the_results": {"notes": ["There are imaginary modes at 1 of the 6 wavevectors that were calculated. The lowest calculated mode is 26i cm⁻¹ at q = (1, 0, 1/2) ≡ (0, 1, 1/2). It has 41% of its kinetic energy on Sr, 39% on F and 12% on Co. F moves furthest. So the crystal would distort at 0 K, unless zero-point motion prevents it. Heat can make such a structure stable, which harmonic phonons can't show.", "The sums over the modes don't count as values, since they need every mode to be real. With every imaginary mode taken as a real one of the same size, the sums over the zone give a mean frequency of 242 cm⁻¹, a zero-point energy of 45.0 meV per atom, and at 298 K an entropy of 27.3 and a heat capacity of 21.8 J/(K·mol of atoms).", "The forces are those of its calculated antiferromagnetic order at 0 K.", "The remaining notes are on the crystal's structure and ground state.", "The crystal's relaxation began in space group P312 with 9 atoms in the primitive cell, and didn't keep that symmetry.", "The crystal has moments on Cu, which has no U, and in our tests on such compounds the gap in r²SCAN+U was typically a third of HSE06's."]}, "run_times": {"this_property": ["Our DFT code, r²SCAN+U single point, 128 runs (spin-polarised): from 18 s (18 atoms, 96 k-points) to 71 s (36 atoms, 48 k-points) on 16 vCPUs (AMD EPYC), summing to 93 min.", "Our DFT code, PBEsol+U single point, 4 runs (18 atoms, spin-polarised): from 11 s (24 k-points, light settings) to 24 s (36 k-points) on 4 vCPUs (AMD EPYC), summing to 65 s.", "Our DFT code, PBEsol+U single point (18 atoms, 150 k-points, spin-polarised): 22 s on 16 vCPUs (AMD EPYC).", "Our DFT code, PBEsol+U search for the lowest filling of the orbitals, 2 runs (18 atoms, 12 k-points, spin-polarised, light settings): 11 to 40 s each on 4 vCPUs (AMD EPYC).", "Our DFT code, PBEsol+U relaxation (18 atoms, 36 k-points, spin-polarised, 6 steps): 19 s on 16 vCPUs (AMD EPYC).", "Our DFT code, PBEsol+U single point with band energies, 2 runs (18 atoms, 150 k-points, spin-polarised): 26 s (bands at 40 k-points) and 32 s (bands at 94 k-points) on 16 vCPUs (AMD EPYC).", "Our DFT code, PBEsol+U DFPT permittivity and Born charges with their ground state (18 atoms, 60 k-points, 144-point k-mesh for the field's response in a reduced basis, spin-polarised): 3.9 min on 16 vCPUs (AMD EPYC).", "phonopy, phonon spectrum and thermal properties from given force constants (9 atoms): 3 s on 4 vCPUs (Intel Xeon).", "phonopy, phonon density of states from given force constants (9 atoms): 2 s on 4 vCPUs (Intel Xeon).", "phonopy, phonon dispersion from given force constants (9 atoms): 1 s on 4 vCPUs (Intel Xeon).", "Together these used 26 vCPU-hours."]}}